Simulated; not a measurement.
{"material": "amorphous SiO₂/largely crystalline HfO₂ with an oxide layer of Sr, at 10.9×10¹⁴ cations/cm²", "family": "thinner and thicker dipole layers between amorphous silica and largely crystalline hafnia", "design": {"dopant": "Sr", "codopant": null, "share": 50, "cations": 12}, "added_cations_1e14_per_cm2": {"Sr": 10.88}, "method": "Learned potentials made this structure. NEP89 quenched the two films, and PET-MAD relaxed them, and then, with every mass set to 25 u, melted the middle of the stack at 5000 K, held it at 3200 K for 4.5 ps, cooled it to 1400 K in 9 ps and then to 100 K, and relaxed it. r²SCAN at 500 eV (PAW, Γ point, dipole correction) then relaxed it for up to 12 steps, towards 0.12 eV/Å. Atoms tagged 0 stayed where the potentials put them, and those tagged 2 moved as one body. The undoped stacks' and crystalline oxides' values were calculated beforehand in the DFT code, with the same PAW files. A threshold shift is the vacuum step of a blank, which is the same stack with a layer of HfO₂, less this stack's. The blank's layer has as many cations as this one. What HSE06 adds to the blank is taken from a blank with eight. No cell was tested for whether bonds still join the silica to the hafnia.", "check_against_measurements": "At this dose the method failed its check. With La, Al and Y, mean shifts from the blank were 0.37 V off, where predicting no shift gives 0.29, though the three came out in the measured order. From the stack with no layer, which wasn't the check's zero, they were 0.20 V off. The measured values were interpolated or scaled from other doses, and the other elements and quantities are unchecked at this one. Measured with Sr alone, in other stacks: the most negative of five caps of unknown dose (Kirsch et al., Applied Physics Letters, 2008), whose shifts were 0.25 to 0.6 V in size (Sivasubramani et al., VLSI Symposium 2007).", "limits": "There is no silicon channel, gate metal or fixed charge, and the layer was put at the interface by hand. The potentials have no explicit long-range electrostatics. PET-MAD's energies favour large dipoles more than r²SCAN's do, so it probably exaggerates differences between layers. The slab's free faces can set its gap. The melt's height is fixed by an assumed volume for each oxide, which the added thickness mostly repeats.", "note": "This is one small glass. Its step scatters from glass to glass by 0.6 to 1.2 V, depending on the layer, so only the mean of many is a prediction. A state's shares are as the DFT code divides it among the atoms, and another division would give other shares.", "zero_of_the_shifts": "The blank only adds HfO₂ to HfO₂, which should shift nothing, yet its vacuum step lies 0.41 ± 0.05 V from that of the stack with no layer, for an unknown cause. So the zero of these shifts is unsure by about that much, and those from the blank were mostly more negative than the measured ones.", "threshold_shift_of_all_cells_V": {"mean": -1.608, "standard_error": 0.092, "cells": 128, "mean_from_the_stack_with_no_layer": -1.198}, "r2SCAN": {"vacuum_step_hafnia_less_silica_eV": -1.226, "slab_gap_eV": 3.385, "highest_filled_state_shares": {"Si": 0.0, "O": 0.93, "Hf": 0.01, "Sr": 0.06}, "lowest_empty_state_shares": {"Si": 0.03, "O": 0.55, "Hf": 0.05, "Sr": 0.36}, "threshold_shift_V": -0.123, "largest_force_left_eV_per_angstrom": 0.108, "dopants": {"Sr": {"effective_coordination_number": 4.8, "oxygen_bond_angstrom": 2.497, "share_of_its_oxygens_on_Si": 0.44, "share_of_its_oxygens_on_Hf": 0.5}}, "Si_O_Si_bridges": 44, "oxygens_on_one_Si": 9, "O_O_bonds": 0}, "structure_from_the_learned_potentials": {"cell_angstrom": [10.5, 10.5, 30.0], "elements": "Si O Si Si Si O O O O Si O O Si O O O O O Si O O Si O O Si Si O Si O Si O O O O Si O O Si O Si O O O Si Si O Si Si Si O Si O O O Si O O O O O O O O Si O O O O O Si O O O Hf Hf Hf Hf Hf Hf O Hf O Hf O O O O O Hf Hf O O O O Hf O O O Hf O O O O O Hf O O O O Hf Hf Hf Hf O O O O O O O O Hf O Hf O O O Hf O O O O Hf O O O O Hf O Hf O O Hf O O Sr O O Sr O Sr Sr O Sr Sr O Sr Sr O O Sr Sr Sr O O Sr O O", "tags": "111101100011101111100011001001100010010001111001001111000110010000110111121221211111212122211222211112121211212212112211112112211122112222221222111111111111111111111111", "positions_angstrom": [[9.062, 8.881, 11.741], [8.327, 10.334, 11.837], [5.223, 7.17, 15.638], [2.265, 7.269, 9.354], [8.864, 7.868, 6.19], [9.582, 2.148, 11.649], [1.515, 6.042, 10.139], [5.533, 2.681, 6.527], [7.373, 4.471, 5.887], [2.384, 2.802, 8.743], [2.159, 0.352, 11.357], [9.213, 4.236, 10.139], [4.817, 5.225, 11.566], [10.433, 10.126, 8.418], [4.467, 10.138, 10.305], [8.949, 1.401, 9.576], [6.277, 8.717, 9.119], [3.393, 1.93, 9.632], [7.603, 7.716, 9.154], [9.747, 3.645, 5.239], [7.304, 3.575, 8.332], [9.928, 2.061, 5.619], [6.674, 6.78, 15.01], [0.166, 9.135, 11.724], [4.35, 5.27, 8.647], [6.373, 3.944, 7.038], [2.439, 8.397, 10.502], [0.784, 9.171, 7.406], [3.167, 4.187, 8.528], [1.61, 5.492, 11.696], [0.737, 4.086, 11.802], [6.188, 0.344, 5.509], [8.029, 0.079, 7.354], [1.421, 7.861, 8.092], [10.37, 3.216, 10.702], [2.064, 2.247, 7.28], [4.922, 0.519, 7.861], [5.719, 2.398, 12.7], [10.311, 8.581, 6.269], [8.949, 4.845, 6.02], [3.718, 6.763, 8.727], [1.209, 6.408, 12.893], [8.609, 8.223, 10.305], [8.39, 4.714, 8.845], [5.697, 10.286, 9.192], [1.906, 10.106, 6.723], [2.13, 1.106, 6.146], [8.081, 1.21, 10.978], [5.07, 1.144, 6.361], [5.334, 5.141, 7.379], [3.576, 0.906, 10.831], [2.55, 8.971, 13.088], [6.728, 0.716, 9.978], [7.562, 6.065, 9.325], [7.746, 10.481, 5.748], [3.649, 1.097, 5.563], [9.071, 6.394, 5.515], [5.12, 4.906, 10.017], [5.508, 4.036, 12.478], [9.815, 1.931, 7.248], [0.899, 1.515, 5.148], [4.418, 1.622, 12.03], [9.45, 4.824, 7.577], [9.256, 0.728, 8.187], [8.181, 7.773, 7.675], [7.981, 8.925, 5.309], [3.212, 5.008, 11.871], [7.136, 2.133, 11.994], [8.751, 1.072, 5.031], [1.768, 9.277, 11.73], [5.471, 6.576, 12.061], [0.964, 2.865, 9.549], [1.448, 3.623, 15.19], [7.084, 9.112, 24.54], [5.426, 7.69, 19.349], [8.834, 6.528, 23.441], [5.331, 1.276, 23.438], [3.67, 5.156, 20.835], [5.331, 6.526, 23.442], [4.906, 8.717, 15.209], [7.129, 5.235, 20.9], [3.87, 8.953, 18.838], [8.982, 2.333, 19.631], [3.67, 6.436, 19.334], [1.83, 10.407, 24.909], [8.628, 3.886, 20.829], [0.086, 5.12, 22.962], [1.784, 5.876, 21.233], [0.083, 9.115, 24.541], [1.831, 6.526, 23.445], [0.079, 10.369, 22.956], [1.861, 0.995, 21.247], [1.794, 6.337, 17.334], [3.58, 10.364, 22.954], [0.083, 3.863, 24.542], [7.083, 2.389, 23.15], [1.83, 2.713, 24.966], [5.356, 6.387, 21.286], [8.829, 7.784, 19.073], [3.237, 3.592, 19.63], [8.828, 6.395, 21.365], [8.834, 7.964, 24.968], [7.11, 1.346, 19.367], [5.331, 10.405, 24.911], [7.117, 10.252, 20.777], [0.083, 7.645, 23.15], [10.484, 0.906, 19.362], [5.582, 3.957, 20.564], [8.83, 10.406, 24.915], [3.659, 10.079, 20.801], [8.833, 1.277, 23.44], [3.583, 9.112, 24.539], [0.182, 9.98, 20.813], [1.832, 7.966, 24.969], [3.715, 0.982, 19.288], [8.777, 7.893, 17.11], [7.084, 10.362, 22.955], [3.581, 7.639, 23.153], [8.862, 9.067, 20.798], [7.011, 8.997, 19.067], [5.382, 6.962, 17.276], [5.272, 2.314, 19.477], [0.082, 2.397, 23.148], [1.865, 2.06, 19.414], [9.963, 6.044, 19.042], [7.083, 7.639, 23.151], [8.829, 5.155, 24.912], [2.026, 7.899, 18.52], [8.795, 1.043, 21.345], [1.978, 8.943, 20.714], [5.332, 2.713, 24.965], [3.578, 5.112, 22.959], [10.406, 5.167, 20.752], [5.343, 1.052, 21.298], [7.08, 5.113, 22.957], [3.581, 2.39, 23.151], [5.33, 5.154, 24.915], [3.581, 3.861, 24.542], [8.834, 2.714, 24.968], [1.829, 1.278, 23.437], [0.423, 3.478, 19.725], [5.332, 7.964, 24.965], [7.082, 3.861, 24.54], [1.832, 5.156, 24.921], [0.171, 8.74, 19.019], [1.95, 7.408, 14.931], [8.511, 4.222, 15.022], [4.073, 6.082, 15.181], [7.289, 2.32, 16.083], [5.303, 2.88, 17.6], [7.913, 9.017, 15.137], [7.711, 5.62, 16.885], [7.123, 6.356, 19.238], [3.749, 0.074, 16.925], [4.877, 8.758, 12.612], [8.948, 0.681, 15.455], [3.764, 4.923, 17.404], [10.084, 2.592, 14.065], [8.556, 8.009, 12.982], [1.956, 9.051, 16.895], [0.027, 10.496, 17.099], [7.726, 5.672, 13.156], [3.4, 3.854, 14.139], [8.698, 3.204, 17.904], [5.366, 9.008, 20.982], [0.301, 4.307, 17.114], [5.564, 2.164, 14.268], [1.794, 1.746, 17.514]]}, "structure_after_r2SCAN": {"cell_angstrom": [10.5, 10.5, 30.0], "elements": "Si O Si Si Si O O O O Si O O Si O O O O O Si O O Si O O Si Si O Si O Si O O O O Si O O Si O Si O O O Si Si O Si Si Si O Si O O O Si O O O O O O O O Si O O O O O Si O O O Hf Hf Hf Hf Hf Hf O Hf O Hf O O O O O Hf Hf O O O O Hf O O O Hf O O O O O Hf O O O O Hf Hf Hf Hf O O O O O O O O Hf O Hf O O O Hf O O O O Hf O O O O Hf O Hf O O Hf O O Sr O O Sr O Sr Sr O Sr Sr O Sr Sr O O Sr Sr Sr O O Sr O O", "tags": "111101100011101111100011001001100010010001111001001111000110010000110111121221211111212122211222211112121211212212112211112112211122112222221222111111111111111111111111", "positions_angstrom": [[9.082, 8.896, 11.713], [8.331, 10.34, 11.832], [5.32, 7.233, 15.509], [2.266, 7.256, 9.342], [8.864, 7.868, 6.19], [9.605, 2.144, 11.634], [1.514, 6.007, 10.077], [5.533, 2.681, 6.527], [7.373, 4.471, 5.887], [2.384, 2.802, 8.743], [2.193, 0.317, 11.372], [9.226, 4.241, 10.143], [4.836, 5.262, 11.547], [10.433, 10.126, 8.418], [4.468, 10.121, 10.285], [8.937, 1.412, 9.564], [6.272, 8.702, 9.109], [3.38, 1.913, 9.621], [7.603, 7.712, 9.15], [9.747, 3.645, 5.239], [7.304, 3.575, 8.332], [9.928, 2.061, 5.619], [6.743, 6.765, 14.881], [0.177, 9.174, 11.674], [4.35, 5.27, 8.647], [6.373, 3.944, 7.038], [2.455, 8.356, 10.516], [0.784, 9.171, 7.406], [3.167, 4.187, 8.528], [1.592, 5.507, 11.65], [0.802, 4.053, 11.767], [6.188, 0.344, 5.509], [8.029, 0.079, 7.354], [1.421, 7.861, 8.092], [10.387, 3.209, 10.686], [2.064, 2.247, 7.28], [4.922, 0.519, 7.861], [5.734, 2.41, 12.644], [10.311, 8.581, 6.269], [8.949, 4.845, 6.02], [3.718, 6.763, 8.727], [1.047, 6.466, 12.75], [8.619, 8.24, 10.281], [8.397, 4.709, 8.847], [5.702, 10.274, 9.182], [1.906, 10.106, 6.723], [2.13, 1.106, 6.146], [8.093, 1.21, 10.97], [5.07, 1.144, 6.361], [5.334, 5.141, 7.379], [3.586, 0.889, 10.813], [2.539, 8.927, 13.105], [6.731, 0.69, 9.98], [7.574, 6.062, 9.332], [7.746, 10.481, 5.748], [3.649, 1.097, 5.563], [9.071, 6.394, 5.515], [5.115, 4.888, 10.009], [5.501, 4.047, 12.443], [9.815, 1.931, 7.248], [0.899, 1.515, 5.148], [4.435, 1.63, 11.988], [9.45, 4.824, 7.577], [9.256, 0.728, 8.187], [8.181, 7.773, 7.675], [7.981, 8.925, 5.309], [3.224, 5.133, 11.902], [7.148, 2.167, 11.938], [8.751, 1.072, 5.031], [1.78, 9.244, 11.736], [5.555, 6.597, 11.983], [0.953, 2.848, 9.52], [1.535, 3.915, 15.06], [7.156, 9.153, 24.334], [5.512, 7.738, 19.197], [8.906, 6.568, 23.236], [5.403, 1.317, 23.233], [3.743, 5.19, 20.636], [5.403, 6.566, 23.237], [5.149, 8.82, 15.114], [7.209, 5.267, 20.702], [3.96, 8.999, 18.68], [9.056, 2.382, 19.442], [3.755, 6.484, 19.163], [1.902, 10.448, 24.704], [8.706, 3.922, 20.661], [0.158, 5.16, 22.756], [1.853, 5.913, 21.017], [0.155, 9.155, 24.335], [1.903, 6.567, 23.24], [0.151, 10.409, 22.751], [1.922, 1.04, 21.036], [1.848, 6.338, 17.256], [3.652, 10.404, 22.749], [0.155, 3.903, 24.337], [7.155, 2.43, 22.945], [1.902, 2.753, 24.761], [5.438, 6.424, 21.097], [8.902, 7.828, 18.915], [3.287, 3.617, 19.448], [8.903, 6.447, 21.159], [8.906, 8.004, 24.762], [7.171, 1.398, 19.168], [5.403, 10.445, 24.706], [7.189, 10.308, 20.574], [0.155, 7.686, 22.945], [10.546, 0.932, 19.139], [5.659, 4.033, 20.273], [8.902, 10.446, 24.71], [3.739, 10.13, 20.603], [8.905, 1.318, 23.235], [3.655, 9.153, 24.334], [0.258, 10.027, 20.62], [1.904, 8.007, 24.764], [3.769, 1.017, 19.063], [8.875, 7.988, 16.951], [7.156, 10.403, 22.75], [3.653, 7.679, 22.948], [8.931, 9.128, 20.608], [7.081, 9.053, 18.884], [5.458, 7.003, 17.138], [5.323, 2.354, 19.258], [0.154, 2.437, 22.942], [1.924, 2.075, 19.177], [9.991, 6.054, 18.845], [7.155, 7.68, 22.946], [8.901, 5.195, 24.707], [2.125, 7.929, 18.388], [8.871, 1.096, 21.143], [2.065, 8.987, 20.544], [5.404, 2.753, 24.759], [3.65, 5.152, 22.754], [10.471, 5.199, 20.551], [5.396, 1.118, 21.087], [7.152, 5.154, 22.751], [3.653, 2.43, 22.946], [5.402, 5.194, 24.709], [3.653, 3.902, 24.337], [8.906, 2.754, 24.763], [1.901, 1.319, 23.232], [0.49, 3.504, 19.526], [5.404, 8.004, 24.76], [7.154, 3.901, 24.335], [1.904, 5.196, 24.716], [0.264, 8.747, 18.873], [1.846, 7.259, 14.859], [8.608, 4.25, 14.884], [4.114, 6.224, 15.031], [7.372, 2.358, 15.939], [5.318, 2.896, 17.381], [7.887, 9.098, 15.019], [7.811, 5.66, 16.736], [7.209, 6.416, 19.062], [3.832, 0.087, 16.699], [4.878, 8.74, 12.579], [9.039, 0.744, 15.324], [3.84, 4.989, 17.246], [10.222, 2.668, 14.006], [8.598, 8.018, 12.949], [2.054, 9.022, 16.732], [0.088, 10.427, 16.908], [7.834, 5.689, 13.033], [3.538, 3.89, 14.126], [8.704, 3.312, 17.767], [5.45, 9.062, 20.818], [0.355, 4.362, 17.008], [5.586, 2.153, 14.208], [1.837, 1.773, 17.274]]}, "run_times": ["melt and quench of 2 cells with the learned potential PET-MAD, 64 runs (168 atoms): 3,206 to 5,577 s each on 4 vCPUs (AMD EPYC, Intel Xeon).", "r²SCAN relaxation, 128 runs (168 atoms): 98 to 1,326 s each on 16 vCPUs (AMD EPYC, Intel Xeon).", "HSE06 single point, 4 runs (168 atoms): 426 to 1,154 s each on 16 vCPUs (AMD EPYC, Intel Xeon)."]}